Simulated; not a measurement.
{"formula": "NiRhPd2", "space_group": "Cm", "property": "magnetic ground state among collinear orders", "method": {"name": "r²SCAN", "program": "dft", "known_error": "On metals of V to Ni other than oxides and halides in our tests, it told rightly whether a magnet has a net moment or is an antiferromagnet in 82 of 96, made strong magnets' net moments 14% too large on average, and gave moments to 13 of 22 that have no magnetic order. Its competing phases and elements may have used any of our builds. Put on one zero, their energies agreed within 0.13 meV per atom in nine of ten, but about one magnetic run in fifty ended in another state."}, "notes": ["The moments are spins alone, and a site's is that within a sphere whose radius is about 0.4 of its atom's shortest bond.", "A label such as Pd1 counts that element's sites, in the structure's order.", "Moments that are too large can reverse the polarisation's sign, as they do in iron.", "In our tests r²SCAN made most magnetic metals' net moments too large, a few by over half. A weak moment can be several times too large, and even a large one may not be real."], "caution": "Some of these results are doubtful; see the notes after them.", "values": {"magnetic_order": "ferromagnetic", "kind_of_order_is_decided_in_this_method": true, "net_moment_μB_per_formula_unit": 2.67, "magnetisation_T": 0.56, "site_moments_μB": {"Ni": 1.1, "Rh": 0.96, "Pd1": 0.39, "Pd2": 0.35}, "spin_polarisation_at_fermi_level_percent": -50, "list_of_orders": [{"order": "parallel spins", "energy_meV_per_magnetic_atom": 0}, {"order": "spins opposed in none of the Ni–Ni pairs at 2.69 Å, none of the Ni–Rh pairs at 2.78 Å, 1/3 at 3.87 Å and 1/3 of the Ni–Ni pairs at 4.67 Å (0.6 μB on Rh and 0.1 μB on Pd)", "energy_meV_per_magnetic_atom": 37}, {"order": "spins opposed in none of the Ni–Ni pairs at 2.69 Å and 2/3 at 4.67 Å (0.1 μB on Rh and 0.1 μB on Pd)", "energy_meV_per_magnetic_atom": 42}]}, "structure": {"cell": {"a": 8.931, "b": 2.696, "c": 4.665, "beta": 101.17}, "sites": [["Ni", "2a", 0, 0, 0], ["Rh", "2a", 0.2616, 0, 0.7617], ["Pd", "2a", 0.5045, 0, 0.5095], ["Pd", "2a", 0.7458, 0, 0.2446]], "relaxed_in": "r²SCAN", "starting_structure": "a calculated one from the Alexandria database"}, "ground_state": {"method": "r²SCAN", "program": "dft", "energy_above_hull_meV_per_atom": 70}, "notes_on_the_results": {"notes": ["By their coarse meshes of k-points, the list's energies can be several meV off.", "The polarisation is averaged over about 0.1 eV, and is negative since it favours the minority spin.", "This is the lowest state found from 15 collinear starts. The list's distances and energies, per Ni or Rh atom, are from rougher runs with fewer k-points, on the structure relaxed from parallel spins. With the two compared states relaxed and with the full k-points, the best other state lies 36 meV per Ni or Rh atom higher. The list leaves out further states, from +47 up.", "The ground state leaves out spin–orbit coupling, which is strong on Rh, and can change or remove the moments, and with them the order and any gap."]}}